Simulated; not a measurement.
{"formula": "BaAg2SiSe2S2", "space_group": "C2", "property": "phonon spectrum", "method": {"name": "harmonic phonons by finite displacements in r²SCAN+rVV10", "program": "The DFT code for the forces and phonopy 4.13 for the dynamical matrices, with our own scripts for the force constants, their interpolation and the sums", "known_error": "In our tests of r²SCAN on insulators without moments, the highest optical frequency at Γ, without any longitudinal shift, was typically 1.3% from the measured one (91 crystals) and the entropy at 298 K 1.2% (62), with nine in ten within about 6 and 4%, but one soft polar mode was 30% too low. Those tests had phonopy's usual interpolation, and not this one, which hasn't been tested against measurement. It's least sure for the softest sound waves, which it can make too stiff or too soft, and so for the displacements, above all in layers, chains or molecules."}, "notes": ["The force constants are from frozen waves at 6 distinct wavevectors, on a superlattice that is at least 12 Å across.", "The LO–TO splitting is from Born charges and ε∞ found by perturbation theory with r²SCAN.", "The optical frequencies at Γ are without the shift of the longitudinal modes.", "The sums over the modes are given whether or not the crystal survives to each temperature, and leave out anharmonicity and thermal expansion.", "An instability between the calculated wavevectors could be missed, as could a weak one to a uniform strain.", "The Debye temperature is that of a Debye spectrum with the same mean frequency, and can lie far from the usual one, which rests on the sound waves.", "Wavevectors q are in the reciprocal axes of the conventional cell.", "The remaining notes are on the crystal's structure and ground state.", "r²SCAN+rVV10 puts Cu's and Ag's filled d levels too high, so such a compound's gap is typically 0.6 to 1.1 eV too narrow, and can close."], "values": {"has_imaginary_modes": false, "highest_frequency_cm-1": 541, "optical_frequencies_at_gamma_cm-1": [38, 46, 47, 51, 58, 80, 107, 112, 120, 141, 148, 161, 177, 207, 218, 219, 250, 308, 405, 469, 518], "highest_longitudinal_frequency_at_gamma_cm-1": 541, "frequencies_at_zone_boundary_cm-1": {"q = (1, 0, 1/2)": [28, 34, 39, 42, 50, 50, 75, 76, 80, 94, 118, 119, 133, 142, 151, 194, 202, 216, 228, 240, 310, 415, 484, 521], "q = (1, 0, 0)": [31, 31, 43, 56, 56, 71, 78, 79, 89, 98, 114, 119, 134, 137, 154, 187, 205, 215, 220, 248, 313, 421, 489, 526], "q = (1/2, 1/2, 0)": [32, 39, 45, 46, 56, 62, 64, 68, 94, 101, 104, 118, 142, 144, 158, 179, 206, 216, 220, 250, 311, 416, 478, 527], "q = (1/2, 1/2, 1/2)": [34, 36, 43, 52, 53, 59, 75, 82, 87, 95, 99, 113, 138, 143, 151, 191, 208, 215, 229, 238, 312, 417, 479, 526], "q = (0, 0, 1/2)": [35, 39, 40, 43, 50, 55, 77, 80, 88, 97, 109, 114, 132, 147, 152, 193, 211, 216, 225, 235, 313, 420, 481, 523]}, "dispersion_cm-1": {"(ζ, 0, 0)": {"ζ = 0": [0, 0, 0, 40, 46, 48, 51, 58, 90, 112, 117, 124, 141, 155, 161, 177, 207, 218, 219, 255, 308, 413, 469, 530], "ζ = 1/4*": [23, 25, 37, 44, 45, 49, 53, 62, 86, 111, 115, 119, 143, 152, 160, 177, 206, 216, 219, 254, 308, 414, 471, 529], "ζ = 1/2*": [32, 38, 42, 47, 51, 63, 65, 74, 81, 103, 114, 117, 143, 145, 156, 180, 204, 214, 220, 251, 310, 416, 477, 527], "ζ = 3/4*": [32, 35, 44, 52, 55, 70, 74, 80, 89, 95, 114, 125, 130, 140, 154, 184, 204, 214, 220, 248, 312, 419, 485, 526], "ζ = 1": [31, 31, 43, 56, 56, 71, 78, 79, 89, 98, 114, 119, 134, 137, 154, 187, 205, 215, 220, 248, 313, 421, 489, 526]}, "(0, ζ, 0)": {"ζ = 0": [0, 0, 0, 38, 46, 47, 53, 58, 80, 107, 120, 131, 141, 148, 161, 177, 208, 219, 224, 250, 310, 405, 491, 518], "ζ = 1/4*": [17, 21, 30, 39, 45, 50, 57, 58, 83, 109, 119, 120, 144, 147, 158, 178, 209, 218, 223, 250, 311, 408, 490, 519], "ζ = 1/2*": [28, 34, 36, 45, 49, 57, 62, 79, 86, 105, 111, 119, 138, 144, 155, 180, 208, 217, 221, 250, 312, 413, 488, 522], "ζ = 3/4*": [31, 33, 40, 53, 54, 66, 72, 84, 88, 104, 107, 125, 128, 140, 154, 184, 206, 216, 220, 249, 312, 419, 488, 525], "ζ = 1": [31, 31, 43, 56, 56, 71, 78, 79, 89, 98, 114, 119, 134, 137, 154, 187, 205, 215, 220, 248, 313, 421, 489, 526]}, "(0, 0, ζ)": {"ζ = 0": [0, 0, 0, 39, 46, 49, 51, 59, 84, 110, 112, 130, 141, 148, 161, 177, 207, 218, 220, 259, 308, 427, 469, 518], "ζ = 1/8*": [15, 17, 32, 43, 45, 48, 54, 61, 83, 109, 112, 122, 145, 148, 156, 180, 208, 217, 220, 256, 308, 426, 470, 518], "ζ = 1/4*": [28, 31, 42, 43, 49, 52, 68, 70, 80, 104, 110, 114, 142, 147, 151, 185, 209, 218, 220, 250, 310, 424, 474, 520], "ζ = 3/8*": [36, 38, 41, 41, 49, 54, 76, 81, 85, 95, 109, 114, 134, 147, 152, 191, 209, 217, 222, 241, 312, 421, 479, 522], "ζ = 1/2": [35, 39, 40, 43, 50, 55, 77, 80, 88, 97, 109, 114, 132, 147, 152, 193, 211, 216, 225, 235, 313, 420, 481, 523]}}, "density_of_states": {"bin_width_cm-1": 40, "percent_of_modes": [9, 24, 16, 13, 4, 13, 3, 4, 0, 0, 4, 2, 2, 4]}, "mean_frequency_cm-1": 169, "mean_frequency_by_element_cm-1": {"Ag": 71, "Ba": 81, "Si": 376, "Se": 145, "S": 233}, "debye_temperature_of_the_mean_frequency_K": 325, "widest_gap_cm-1": 92, "branch_groups": [{"branches": 15, "range_cm-1": [0, 161], "kinetic_energy_percent": {"Ag": 36, "Se": 29, "Ba": 20, "S": 12}}, {"branches": 1, "range_cm-1": [176, 194], "kinetic_energy_percent": {"S": 35, "Ag": 31, "Se": 25}}, {"branches": 4, "range_cm-1": [202, 259], "kinetic_energy_percent": {"S": 62, "Se": 26}}, {"branches": 1, "range_cm-1": [308, 313], "kinetic_energy_percent": {"S": 56, "Se": 22, "Si": 21}}, {"branches": 1, "range_cm-1": [405, 427], "kinetic_energy_percent": {"Si": 83, "Se": 15}}, {"branches": 1, "range_cm-1": [469, 491], "kinetic_energy_percent": {"Si": 60, "S": 38}}, {"branches": 1, "range_cm-1": [518, 541], "kinetic_energy_percent": {"Si": 62, "S": 37}}], "zero_point_energy_meV_per_atom": 31.5, "vibrational_free_energy_meV_per_atom": {"50 K": 30, "100 K": 24, "200 K": -1, "298 K": -36, "600 K": -187, "1000 K": -446}, "vibrational_entropy_J_per_K_mol_atoms": {"50 K": 7.5, "100 K": 16.8, "200 K": 30.0, "298 K": 38.9, "600 K": 55.6, "1000 K": 68.1}, "isochoric_heat_capacity_J_per_K_mol_atoms": {"50 K": 10.3, "100 K": 16.5, "200 K": 21.3, "298 K": 23.0, "600 K": 24.4, "1000 K": 24.7}, "isochoric_specific_heat_at_298_K_J_per_g_K": 0.305, "mean_on_site_force_constant_N_per_m": {"Ag": 51, "Ba": 62, "Si": 271, "Se": 127, "S": 130}, "rms_displacement_along_one_axis_at_298_K_Å": {"Ag": 0.177, "Ba": 0.115, "Si": 0.099, "Se": 0.112, "S": 0.114}, "rms_displacement_along_one_axis_at_0_K_Å": {"Ag": 0.056, "Ba": 0.042, "Si": 0.049, "Se": 0.045, "S": 0.055}, "rms_displacement_by_axis_at_298_K_Å": {"Ag": {"a": 0.144, "b": 0.205, "c": 0.142}, "Ba": {"a": 0.126, "b": 0.104, "c": 0.124}, "Si": {"a": 0.095, "b": 0.102, "c": 0.094}, "Se": {"a": 0.117, "b": 0.121, "c": 0.105}, "S": {"a": 0.099, "b": 0.121, "c": 0.108}}}, "structure": {"cell": {"a": 9.661, "b": 8.041, "c": 6.851, "beta": 133.25}, "sites": [["Ag", "2a", 0, 0, 0], ["Ag", "2a", 0, 0.3857, 0], ["Ba", "2b", 0, 0.6792, 0.5], ["Si", "2b", 0, 0.1685, 0.5], ["Se", "4c", 0.1927, 0.3303, 0.8757], ["S", "4c", 0.18, 0.0226, 0.4933]], "relaxed_in": "r²SCAN+rVV10", "starting_structure": "a calculated one from the Open Quantum Materials Database"}, "ground_state": {"method": "r²SCAN+rVV10", "program": "dft", "energy_above_hull_meV_per_atom": 12, "magnetic_order": "none"}, "notes_on_the_results": {"notes": ["For the interpolation, each force constant, apart from the dipoles' part, which is summed by Ewald's method, is shared among its pair's periodic images, with weights that fall as the seventh power of their distance, and the shares are then adjusted to meet Born and Huang's conditions of rotational invariance and zero stress. That leaves the modes at the superlattice's own wavevectors as they were calculated.", "The zone's boundary is listed only where a wave doubles the cell. The softest mode there has 72% of its kinetic energy on Ag and 19% on Se. Ag moves furthest.", "The dispersion's lines are in the reciprocal axes of the conventional cell, and run from Γ up to the wave that doubles the primitive cell. A point with * is interpolated, which is least sure for the lowest branches, and can make a real mode imaginary, or an imaginary one real. At ζ = 0 the longitudinal modes have their shift for that direction."]}, "run_times": {"this_property": ["r²SCAN+rVV10 single point, 29 runs (8 atoms, 128 k-points): 16 to 26 s each on 4 vCPUs (AMD EPYC), summing to 11 min.", "r²SCAN+rVV10 single point, 88 runs (16 atoms, 64 k-points): 12 to 38 s each on 16 vCPUs, summing to 23 min.", "r²SCAN DFPT permittivity and Born charges with their ground state (8 atoms, 5×5×5 k-mesh, further k-points of its own for the field's response): 38 s on 16 vCPUs (AMD EPYC).", "phonopy, phonon spectrum and thermal properties from given force constants (8 atoms): 3 s on 4 vCPUs (AMD EPYC).", "phonopy, phonon spectrum and thermal properties from given force constants (8 atoms): 21 s on 1 vCPU (Intel Xeon).", "phonopy, phonon density of states from given force constants (8 atoms): 9 s on 1 vCPU (Intel Xeon).", "phonopy, phonon dispersion from given force constants (8 atoms): 1 s on 1 vCPU (Intel Xeon).", "Together these used 7.0 vCPU-hours."]}}